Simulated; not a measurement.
{"formula": "C8H7Cl2N3S", "space_group": "P-1", "property": "Bader charges", "method": {"name": "r²SCAN+rVV10, with Bader's analysis of the density", "program": "our DFT code", "known_error": "In our tests on over 100 crystals, our DFT code's and VASP's mean charges of an element differed by 0.01 e in the median, and by about 0.3 e at most, in perchlorates, where our DFT code's match a calculation with all the electrons."}, "notes": ["Sites are numbered by element in the order of the structure's list, and are given only where an element's atoms differ by 0.05 e or more.", "A Bader charge is not an oxidation state: in a salt it's usually smaller, and in an alloy it also counts how the atoms share the space.", "Our own script averages the atoms' charges, and gives any maximum of the density on a bond between two like atoms of a non-metal or metalloid to those atoms.", "The remaining notes are on the crystal's structure and ground state.", "In a crystal of molecules, the gap in r²SCAN+rVV10 was typically 35 to 45% narrower than by G₀W₀ in our tests."], "structure": {"cell": {"a": 7.823, "b": 8.105, "c": 8.277, "alpha": 100.86, "beta": 102.58, "gamma": 94.2}, "sites": [["C", "2i", 0.1031, 0.2412, 0.4085], ["C", "2i", 0.2056, 0.9062, 0.1289], ["C", "2i", 0.2631, 0.8649, 0.9729], ["C", "2i", 0.2838, 0.9868, 0.8764], ["C", "2i", 0.3033, 0.7021, 0.9126], ["C", "2i", 0.3409, 0.9495, 0.7289], ["C", "2i", 0.3609, 0.6607, 0.7644], ["C", "2i", 0.3787, 0.7861, 0.6742], ["H", "2i", 0.0869, 0.4797, 0.3665], ["H", "2i", 0.0974, -0.016, 0.3878], ["H", "2i", 0.1471, 0.332, 0.2096], ["H", "2i", 0.1895, 0.806, 0.1974], ["H", "2i", 0.2527, 0.1134, 0.9195], ["H", "2i", 0.3541, 0.0452, 0.6556], ["H", "2i", 0.3871, 0.5332, 0.7194], ["N", "2i", 0.1232, 0.3638, 0.3259], ["N", "2i", 0.1315, 0.0845, 0.3369], ["N", "2i", 0.1792, 0.0586, 0.1876], ["S", "2i", 0.0536, 0.2729, 0.6002], ["Cl", "2i", 0.2808, 0.5422, 0.023], ["Cl", "2i", 0.4438, 0.7363, 0.4855]], "relaxed_in": "r²SCAN+rVV10", "starting_structure": "a measured one from the Crystallography Open Database"}, "values": {"mean_charges_e": {"C": 0.22, "H": 0.26, "N": -0.98, "S": -0.1, "Cl": -0.25}, "charges_of_unlike_sites_e": {"C1": 0.87, "C2": 0.66, "C3": 0.04, "C4": 0.0, "C5": 0.05, "C6": 0.03, "C7": 0.07, "C8": 0.05, "H1": 0.49, "H2": 0.47, "H3": 0.46, "H4": 0.09, "H5": 0.09, "H6": 0.09, "H7": 0.11, "N1": -1.29, "N2": -0.87, "N3": -0.79}, "mean_basin_volumes_Å3": {"C": 9.7, "H": 5.0, "N": 14.2, "S": 30.3, "Cl": 30.6}}, "ground_state": {"method": "r²SCAN+rVV10", "program": "our DFT code", "energy_above_hull_meV_per_atom": 317, "magnetic_order": "none"}, "run_times": {"this_property": ["Our DFT code, r²SCAN+rVV10 single point with Bader charges (42 atoms, 96 k-points): 42 s on 16 vCPUs (AMD EPYC)."]}}